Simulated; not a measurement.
{"formula": "C16H14Br2N2", "space_group": "P2_1/c", "property": "electric field gradients and quadrupole couplings", "method": {"name": "r²SCAN+rVV10", "program": "dft", "known_error": "In our tests on 74 crystals, 83 quadrupole couplings of various elements lay typically 10% from the measured ones, and within 25% four times in five, though small ones can be far off."}, "notes": ["The gradients are for atoms at rest. Vzz is the tensor's principal value of largest size. A coupling is the size of eQVzz/h, for the isotope's tabulated quadrupole moment Q (Stone, IAEA, INDC(NDS)-0833, 2021). A site's number counts its element's sites in the structure's order.", "Our tests had no ²H, and no ¹⁴N in a molecule. Where water or a CH₃, NH₃ or NH₄ group turns, a measured coupling is an average, and can be far smaller.", "The remaining notes are on the crystal's structure and ground state.", "In a crystal of molecules, the gap in r²SCAN+rVV10 was typically 35 to 45% narrower than by G₀W₀ in our tests."], "values": {"sites": {"C1": {"Vzz_1e21_V_per_m2": 2.05, "asymmetry": 0.44}, "C2": {"Vzz_1e21_V_per_m2": 3.29, "asymmetry": 0.11}, "C3": {"Vzz_1e21_V_per_m2": 3.31, "asymmetry": 0.13}, "C4": {"Vzz_1e21_V_per_m2": 2.65, "asymmetry": 0.25}, "C5": {"Vzz_1e21_V_per_m2": 2.64, "asymmetry": 0.27}, "C6": {"Vzz_1e21_V_per_m2": 3.23, "asymmetry": 0.04}, "C7": {"Vzz_1e21_V_per_m2": -3.6, "asymmetry": 0.6}, "C8": {"Vzz_1e21_V_per_m2": 2.49, "asymmetry": 0.24}, "H1": {"Vzz_1e21_V_per_m2": 2.65, "asymmetry": 0.04, "isotope": "2H", "quadrupole_coupling_size_MHz": 0.183, "highest_NQR_line_MHz": 0.139}, "H2": {"Vzz_1e21_V_per_m2": 2.61, "asymmetry": 0.05, "isotope": "2H", "quadrupole_coupling_size_MHz": 0.18, "highest_NQR_line_MHz": 0.138}, "H3": {"Vzz_1e21_V_per_m2": 2.78, "asymmetry": 0.04, "isotope": "2H", "quadrupole_coupling_size_MHz": 0.192, "highest_NQR_line_MHz": 0.146}, "H4": {"Vzz_1e21_V_per_m2": 2.55, "asymmetry": 0.08, "isotope": "2H", "quadrupole_coupling_size_MHz": 0.176, "highest_NQR_line_MHz": 0.136}, "H5": {"Vzz_1e21_V_per_m2": 2.87, "asymmetry": 0.07, "isotope": "2H", "quadrupole_coupling_size_MHz": 0.198, "highest_NQR_line_MHz": 0.152}, "H6": {"Vzz_1e21_V_per_m2": 2.85, "asymmetry": 0.06, "isotope": "2H", "quadrupole_coupling_size_MHz": 0.197, "highest_NQR_line_MHz": 0.151}, "H7": {"Vzz_1e21_V_per_m2": 2.89, "asymmetry": 0.06, "isotope": "2H", "quadrupole_coupling_size_MHz": 0.2, "highest_NQR_line_MHz": 0.153}, "N": {"Vzz_1e21_V_per_m2": -9.34, "asymmetry": 0.31, "isotope": "14N", "quadrupole_coupling_size_MHz": 4.61, "highest_NQR_line_MHz": 3.82}, "Br": {"Vzz_1e21_V_per_m2": 72.8, "asymmetry": 0.11, "Vzz_axis": "towards a neighbouring C", "isotope": "79Br", "quadrupole_coupling_size_MHz": 543, "highest_NQR_line_MHz": 272}}}, "structure": {"cell": {"a": 13.656, "b": 7.329, "c": 7.119, "beta": 96.64}, "sites": [["C", "4e", 0.0265, 0.0804, 0.4602], ["C", "4e", 0.1612, 0.0689, 0.2898], ["C", "4e", 0.1709, 0.5435, 0.4587], ["C", "4e", 0.2152, 0.0338, 0.1276], ["C", "4e", 0.2259, 0.5757, 0.3101], ["C", "4e", 0.3143, 0.0849, 0.1411], ["C", "4e", 0.3248, 0.5255, 0.3294], ["C", "4e", 0.3694, 0.0583, 0.9918], ["H", "4e", 0.0275, 0.6875, 0.0843], ["H", "4e", 0.0797, 0.1395, 0.5712], ["H", "4e", 0.0928, 0.5754, 0.4433], ["H", "4e", 0.2039, 0.1388, 0.4094], ["H", "4e", 0.193, 0.6392, 0.1806], ["H", "4e", 0.3486, 0.1471, 0.2703], ["H", "4e", 0.4454, 0.1024, 1.0024], ["N", "4e", 0.0713, 0.026, 0.2942], ["Br", "4e", 0.4016, 0.5724, 0.1284]], "relaxed_in": "r²SCAN+rVV10", "starting_structure": "a measured one from the Crystallography Open Database"}, "ground_state": {"method": "r²SCAN+rVV10", "program": "dft", "energy_above_hull_meV_per_atom": 291, "magnetic_order": "none"}, "notes_on_the_results": {"notes": ["Among the atoms of Br, Vzz lies along 2 different directions.", "By Löwdin's projections, Br's p orbital along the axis of Vzz holds 1.21 electrons, and the two across it 1.94 each on average. These counts move charge from anions to cations, so they compare only between sites with like neighbours, and to about 0.03 electron. In our tests such counts followed large changes of a gradient, but not always those of about 10%."]}, "run_times": {"this_property": ["r²SCAN+rVV10 single point with electric field gradients (68 atoms, 60 k-points): 19 s on 16 vCPUs (AMD EPYC).", "r²SCAN+rVV10 single point (68 atoms, 60 k-points): 34 s on 16 vCPUs (AMD EPYC).", "Together these used 14 vCPU-minutes."]}}